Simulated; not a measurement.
{"formula": "K3AlAs2", "space_group": "P-1", "property": "point defect", "of": {"defect": "Al vacancy", "site": ["Al", "2i", 0.4287, 0.2815, 0.0771]}, "method": {"name": "HSE06 supercell at one k-point, with the atoms held where r²SCAN+rVV10 left them after a search in PBEsol, and corrected for its size", "program": "VASP 6.6.1, with our DFT code for the band gap and the permittivities, and pydefect 0.10.1 for the correction"}, "notes": ["Charges from +1 to −3 were calculated, in a supercell of 96 atoms whose images lie 12.6 Å apart. There, at one mean-value k-point, away from Γ, VASP relaxed 36 defect structures with PBEsol, and then, with r²SCAN+rVV10, the best at each charge that the defect held. A relaxation stops, often at its first step in the second functional, once it is predicted to gain under 4 meV more in the first or 8 meV in the second, and that gain is counted. One that runs out of steps may have up to 50 meV left. The size correction (after Kumagai and Oba) uses a static permittivity of 9.0 to 13.5 by axis. Of three sites it is on the one that is lowest at a charge of −3, by 1.80 and 2.20 eV in PBEsol. Its other charges were started only there, and on another site its levels may differ. Of the four sites that Al has, only three were calculated.", "At a charge of −1 or above, the vacancy's holes can bond the anions around it in many ways. So further starting structures brought those anions together, or moved one towards the empty site. The most promising new structures, if any, were also relaxed in r²SCAN+rVV10, and count where it finds them clearly lower. A still lower one isn't ruled out.", "Only the nearest neighbours are listed, so longer bonds may be left out."], "caution": "Some of these results are doubtful; see the notes after them.", "values": {"host_band_gap_eV": 1.16, "stable_charges": [1, -1], "further_charges_may_be_stable": true, "transition_levels": [{"charges": "+1/-1", "above_valence_band_eV": 0.66, "below_conduction_band_eV": 0.5}]}, "structure": {"cell": {"a": 8.983, "b": 12.05, "c": 15.443, "alpha": 96.96, "beta": 106.77, "gamma": 108}, "sites": [["K", "2i", 0.0122, 0.2611, 0.317], ["K", "2i", 0.0182, 0.101, 0.6941], ["K", "2i", 0.0698, 0.3923, 0.5897], ["K", "2i", 0.1531, 0.5812, 0.9757], ["K", "2i", 0.1701, 0.0747, 0.1562], ["K", "2i", 0.2157, 0.5809, 0.257], ["K", "2i", 0.3061, 0.8743, 0.9796], ["K", "2i", 0.3323, 0.7443, 0.6179], ["K", "2i", 0.3847, 0.3994, 0.8519], ["K", "2i", 0.3994, 0.8793, 0.4155], ["K", "2i", 0.4198, 0.0698, 0.7543], ["K", "2i", 0.4643, 0.4178, 0.3086], ["Al", "2i", 0.0867, 0.2318, 0.9468], ["Al", "2i", 0.1683, 0.1109, 0.5098], ["Al", "2i", 0.4173, 0.3559, 0.5088], ["Al", "2i", 0.4287, 0.2815, 0.0771], ["As", "2i", 0.1337, 0.9061, 0.54], ["As", "2i", 0.172, 0.7942, 0.1586], ["As", "2i", 0.2269, 0.373, 0.0948], ["As", "2i", 0.2775, 0.1284, 0.9315], ["As", "2i", 0.2852, 0.5112, 0.4614], ["As", "2i", 0.3023, 0.6635, 0.8147], ["As", "2i", 0.3071, 0.1582, 0.3916], ["As", "2i", 0.3661, 0.2797, 0.646]], "relaxed_in": "r²SCAN+rVV10", "starting_structure": "a measured one from the Crystallography Open Database"}, "ground_state": {"method": "r²SCAN+rVV10", "program": "our DFT code", "energy_above_hull_meV_per_atom": 0, "magnetic_order": "none"}, "notes_on_the_results": {"notes": ["VASP then ran HSE06 on five of the defect's structures and on the perfect cell, with the atoms held. Those are the states that were stable in r²SCAN or might become so, and the hybrid hasn't tested any other charge. The valence-band top is the perfect cell's highest level, moved by r²SCAN's step from its k-point to the true top, and the gap of 1.2 eV is HSE06's by our DFT code.", "As the Fermi level rises through the gap, the defect's charge goes from +1 to −1. (+1/−1) lies 0.66 eV above the valence-band top and 0.50 eV below the conduction-band bottom. It takes more than one electron at once (negative U), and there the charge 0 lies 0.33 eV higher.", "Counting from the valence-band top, the study from r²SCAN+rVV10's energies, in the same gap, has (+1/−1) at 0.56 eV; (−1/−2) at 1.07 eV.", "At a charge of −1, one As atom nearby moves 1.1 Å towards the site, and then has 1 Al at 2.44 Å, 1 As at 2.59 Å and 4 K at 3.20 to 3.39 Å, while 3 other As atoms move 0.6 to 0.9 Å. At a charge of +1, one As atom nearby moves 2.0 Å, into the empty site, and then has 2 As at 2.52 Å.", "The closed shell at a charge of −3 didn't come out stable, but may be, since in r²SCAN the size correction and the valence-band top's move to HSE06's come to over two thirds of its level's height.", "Another form of this crystal is 3 meV per atom lower, so this one may be unstable to a distortion that this supercell can't hold.", "The remaining notes are on the crystal's structure and ground state.", "At its size, the gap in r²SCAN+rVV10 is typically 20 to 40% too narrow, by our tests, and can be under half the real one."], "on_the_method": {"known_error": "This sort of defect wasn't checked systematically, but donors' levels deeper than 0.1 eV were 0.3 eV from measured ones on average, and anion vacancies' 0.5 eV."}}, "run_times": {"this_property": ["Our DFT code, r²SCAN single point, 2 runs (48 atoms): 19 s (8 k-points) and 29 s (30 k-points) on 16 vCPUs.", "Our DFT code, r²SCAN single point with band energies, 3 runs (48 atoms, 18 k-points): from 20 s (bands at 7 k-points) to 2.4 min (bands at 94 k-points) on 16 vCPUs, summing to 3.6 min.", "Our DFT code, HSE06 single point (48 atoms, 4 k-points): 14 min on 32 vCPUs (Intel Xeon).", "Our DFT code, r²SCAN DFPT Γ-point phonons, permittivity and Born charges with their ground state (48 atoms, 18 k-points, further k-points of its own for the field's response): 93 min on 16 vCPUs (Intel Xeon).", "pydefect, finite-size charge corrections, 42 runs: 2 to 3 s each on 4 vCPUs, summing to 88 s.", "Its runs, timed or not, include those on the perfect crystal, and the semilocal search for the defect's structures."]}}